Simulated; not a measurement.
{"formula": "SrAl4Sb2O12", "space_group": "I4/m", "property": "refractive index and optical absorption", "method": {"name": "r²SCAN by independent particles, moved to HSE06's gap, without excitons, local fields, phonons or spin–orbit coupling", "program": "dft", "known_error": "In our tests on 54 crystals with direct gaps over 1.2 eV, it missed the refractive index measured below the gap by 3% on average, while Abbe numbers were about a quarter too high, and absorption near the edge was often only half the measured."}, "notes": ["If p, d or f levels of Sb form a band edge, spin–orbit coupling mixes them, which can brighten a weak or forbidden transition, though not one that parity forbids, and can shrink the spread between polarisations.", "The remaining notes are on the crystal's structure and ground state.", "The gap in r²SCAN is typically 20 to 30% too narrow, by our tests."], "structure": {"cell": {"a": 9.792, "c": 8.779}, "sites": [["Sr", "4e", 0, 0, 0.224], ["Al", "16i", 0.1489, 0.3334, 0.1658], ["Sb", "8h", 0.1648, 0.6488, 0], ["O", "8h", 0.1489, 0.1981, 0], ["O", "8h", 0.1584, 0.4513, 0], ["O", "16i", 0.0395, 0.6679, 0.174], ["O", "16i", 0.1543, 0.1986, 0.3304]], "relaxed_in": "r²SCAN", "starting_structure": "a guess, made by putting other elements into another crystal's structure, and relaxing or resizing it with learned potentials"}, "values": {"refractive_index_at_long_wavelengths": 1.77, "electronic_permittivity": 3.12, "refractive_index_at_589_nm": 1.79, "refractive_index_at_589_nm_by_polarisation": {"across c": 1.78, "along c": 1.81}, "birefringence_at_long_wavelengths": 0.032, "birefringence_at_589_nm": 0.033, "abbe_number": 58, "onset_of_direct_absorption_at_1_per_μm_eV": 5.84, "onset_above_band_gap_eV": 0.54, "onset_of_direct_absorption_at_10_per_μm_eV": 6.42, "direct_absorption_at_589_nm_per_μm": 0, "efficiency_of_an_ideal_solar_cell_0.5_μm_thick_by_direct_absorption_percent": 0.0}, "ground_state": {"method": "r²SCAN", "program": "dft", "energy_above_hull_meV_per_atom": 1, "magnetic_order": "none"}, "notes_on_the_results": {"notes": ["Every transition is moved up by 1.07 eV, which makes the least direct gap 5.30 eV, as in HSE06. That is also its band gap.", "The transition across r²SCAN's least direct gap, at Γ, is forbidden or nearly so: its Kane energy 2|p|²/m is under 0.01 eV. The first transition at that point whose mean Kane energy is 1 eV or more lies 0.53 eV higher.", "Direct absorption that is under 1 per μm, but can still matter in a thick piece, begins at the least direct gap of 5.30 eV.", "Some polarisation reaches 1 per μm at 5.83 eV, and at 6.24 eV all of them do, a spread of 0.41 eV. By axis, it is first reached at 5.83 eV across c and 6.24 eV along c.", "Up to 12 eV, the mean ε₂, smoothed by 0.1 eV, has peaks of 1.9 at 7.4 eV, 4.2 at 10.6 eV and 3.9 at 11.5 eV.", "The onsets share the error of HSE06's gap. In our tests on crystals other than halides to which it gave 4 to 6 eV, HSE06 missed 14 measured band gaps by 0.4 eV on average, nearly always too narrow, and 28 edges of absorption by as much, either way."]}, "run_times": {"this_property": ["HSE06 single point with band energies (38 atoms, 3×3×3 k-mesh, bands at 4 k-points): 41 s on 16 vCPUs (AMD EPYC).", "r²SCAN single point with independent-particle optics (38 atoms, 45 k-points, 232 bands, k·p interpolation between the k-points): 2.2 min on 4 vCPUs (AMD EPYC).", "r²SCAN single point with independent-particle optics (38 atoms, 45 k-points, 1 k-point for the optics, 70 empty bands): 31 s on 4 vCPUs (AMD EPYC).", "Together these used 22 vCPU-minutes."]}}